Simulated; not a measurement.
{"formula": "Ca2AgFeO3Se", "space_group": "P4/nmm", "property": "electric field gradients and quadrupole couplings", "method": {"name": "r²SCAN", "program": "dft", "known_error": "In our tests on 74 crystals, none a known magnet or with a U, 83 quadrupole couplings lay typically 10% from the measured ones, but small ones can be far off, and in four salts with nearly degenerate d orbitals Fe's Mössbauer splittings were mostly 1.6 to 3 times too large."}, "notes": ["The gradients are for atoms at rest. Vzz is the tensor's principal value of largest size. A coupling is the size of eQVzz/h, for the isotope's tabulated quadrupole moment Q (Stone, IAEA, INDC(NDS)-0833, 2021). A site's number counts its element's sites in the structure's order.", "The gradients are those of the magnetic state, whose order, uneven filling of the orbitals or slight distortion can give a site a gradient or an asymmetry that the structure's symmetry forbids. Where it makes a site's atoms differ, the largest is given. An NQR line leaves out the hyperfine field of that order, which would split it.", "The remaining notes are on the crystal's structure and ground state.", "r²SCAN can choose the wrong magnetic order, or give one to a crystal that really has none."], "caution": "The crystal's structure or ground state is in some doubt; see the notes after the results.", "structure": {"origin_choice": 2, "cell": {"a": 3.877, "c": 16.014}, "sites": [["Ag", "2a", 0.75, 0.25, 0], ["Ca", "2c", 0.25, 0.25, 0.2136], ["Ca", "2c", 0.25, 0.25, 0.4191], ["Fe", "2c", 0.25, 0.25, 0.6747], ["O", "2c", 0.25, 0.25, 0.5577], ["O", "4f", 0.75, 0.25, 0.3053], ["Se", "2c", 0.25, 0.25, 0.8755]], "relaxed_in": "r²SCAN", "starting_structure": "a calculated one from the Open Quantum Materials Database"}, "values": {"sites": {"Ag": {"Vzz_1e21_V_per_m2": -2.03, "asymmetry": 0.0}, "Ca1": {"Vzz_1e21_V_per_m2": 0.86, "asymmetry": 0.0, "isotope": "43Ca", "quadrupole_coupling_size_MHz": 0.849, "highest_NQR_line_MHz": 0.182}, "Ca2": {"Vzz_1e21_V_per_m2": -4.07, "asymmetry": 0.0, "isotope": "43Ca", "quadrupole_coupling_size_MHz": 4.02, "highest_NQR_line_MHz": 0.861}, "Fe": {"Vzz_1e21_V_per_m2": 2.92, "asymmetry": 0.0}, "O1": {"Vzz_1e21_V_per_m2": 0.46, "asymmetry": 0.06, "Vzz_axis": "along c (towards a neighbouring Fe)", "isotope": "17O", "quadrupole_coupling_size_MHz": 0.287, "highest_NQR_line_MHz": 0.086}, "O2": {"Vzz_1e21_V_per_m2": 4.59, "asymmetry": 0.54, "Vzz_axis": "at right angles to c (towards a neighbouring Fe)", "isotope": "17O", "quadrupole_coupling_size_MHz": 2.84, "highest_NQR_line_MHz": 0.811}, "Se": {"Vzz_1e21_V_per_m2": 19.1, "asymmetry": 0.0}}}, "ground_state": {"method": "r²SCAN", "program": "dft", "energy_above_hull_meV_per_atom": 26, "magnetic_order": "antiferromagnetic"}, "notes_on_the_results": {"notes": ["By Löwdin's projections, O1's p orbital along the axis of Vzz holds 1.67 electrons, and the two across it 1.71 each on average; O2's p orbital along the axis of Vzz holds 1.65 electrons, and the two across it 1.74 each on average. These counts move charge from anions to cations, so they compare only between sites with like neighbours, and to about 0.03 electron. In our tests an imbalance of under 0.2 electron followed the gradient poorly.", "The remaining notes are on the crystal's structure and ground state.", "Without a U, the gap in r²SCAN of a compound with moments on an open d shell can be several times too narrow."]}, "run_times": {"this_property": ["r²SCAN single point with electric field gradients (32 atoms, 100 k-points, spin-polarised): 32 s on 16 vCPUs (AMD EPYC).", "r²SCAN single point (32 atoms, 100 k-points, spin-polarised): 40 s on 16 vCPUs (AMD EPYC).", "Together these used 19 vCPU-minutes."]}}